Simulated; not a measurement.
{"formula": "CaSi(BO3)2", "space_group": "R-3", "property": "point defect", "of": {"defect": "N on O's site"}, "method": {"name": "HSE06 supercell at one k-point, with the atoms held where r²SCAN left them after a search in PBEsol, and corrected for its size", "program": "VASP 6.6.1, with our DFT code for the band gap and the permittivities, and pydefect 0.10.1 for the correction"}, "notes": ["Charges from +1 to −1 were calculated, in a supercell of 110 atoms whose images lie 10.6 Å apart. There, at one mean-value k-point, away from Γ, VASP relaxed ten defect structures with PBEsol, and then, with r²SCAN, the best at each charge that the defect held. A relaxation stops, often at its first step in the second functional, once it is predicted to gain under 4 meV more in the first or 8 meV in the second, and that gain is counted. One that runs out of steps may have up to 50 meV left. The size correction (after Kumagai and Oba) uses a static permittivity of 7.3 to 9.0 by axis.", "Each charge's spin was chosen at a k-point that splits degenerate levels, and in PBEsol unless another came close there, so a higher one may be the true one. Only the nearest neighbours are listed, so longer bonds may be left out.", "The remaining notes are on the crystal's structure and ground state.", "The gap in r²SCAN is typically 20 to 30% too narrow, by our tests."], "caution": "Some of these results are doubtful; see the notes after them.", "structure": {"cell": {"a": 4.616, "c": 15.314}, "sites": [["Ca", "3a", 0, 0, 0], ["Si", "3b", 0, 0, 0.5], ["B", "6c", 0, 0, 0.2307], ["O", "18f", 0.0102, 0.4048, 0.9016]], "relaxed_in": "r²SCAN", "starting_structure": "a calculated one from the Open Quantum Materials Database"}, "values": {"host_band_gap_eV": 7.85, "stable_charges": [1, 0, -1], "transition_levels": [{"charges": "+1/0", "above_valence_band_eV": 1.28, "below_conduction_band_eV": 6.57}, {"charges": "0/-1", "above_valence_band_eV": 3.48, "below_conduction_band_eV": 4.37}]}, "ground_state": {"method": "r²SCAN", "program": "our DFT code", "energy_above_hull_meV_per_atom": 68, "magnetic_order": "none"}, "notes_on_the_results": {"notes": ["VASP then ran HSE06 on three of the defect's structures and on the perfect cell, with the atoms held. Those are the states that were stable in r²SCAN or might become so, and the hybrid hasn't tested any other charge. The valence-band top is the perfect cell's highest level, moved by r²SCAN's step from its k-point to the true top, and the gap of 7.9 eV is HSE06's by our DFT code.", "As the Fermi level rises through the gap, the defect's charge goes from +1 to 0, then −1. (+1/0) lies 1.28 eV above the valence-band top and 6.57 eV below the conduction-band bottom. (0/−1) lies 3.48 eV above the valence-band top and 4.37 eV below the conduction-band bottom.", "Counting from the valence-band top, the study from r²SCAN's energies, in the same gap, has (+1/0) at 1.43 eV; (0/−1) at 3.54 eV.", "At a charge of −1, it has 1 B at 1.38 Å and 1 Si at 1.74 Å, where O had 1 B at 1.37 Å and 1 Si at 1.79 Å. At a charge of 0, with one unpaired electron and 80% of the atoms' spin on one N, it has 1 B at 1.43 Å and 1 Si at 1.83 Å, where O had 1 B at 1.37 Å and 1 Si at 1.79 Å. At a charge of +1, with two unpaired electrons and 71% of the atoms' spin on one N, it has 1 B at 1.47 Å and 1 Si at 1.87 Å, where O had 1 B at 1.37 Å and 1 Si at 1.79 Å.", "HSE06 often makes so wide a gap too narrow, by a few tenths of an eV or, in the widest, by over 2 eV, so levels may lie further from one edge or both than is given, and one just inside the true gap may be missed."], "on_the_method": {"known_error": "Only two deep acceptors' levels were checked, which were 0.06 and 0.13 eV deeper than measured."}}, "run_times": {"this_property": ["Our DFT code, r²SCAN single point (10 atoms, 100 k-points): 5 s on 4 vCPUs (AMD EPYC).", "Our DFT code, HSE06 single point with band energies (10 atoms, 4×4×4 k-mesh, bands at 2 k-points): 29 s on 16 vCPUs (AMD EPYC).", "Our DFT code, r²SCAN single point with band energies (10 atoms, 200 k-points, bands at 4 k-points): 9 s on 4 vCPUs (AMD EPYC).", "Our DFT code, r²SCAN DFPT Γ-point phonons, permittivity and Born charges with their ground state (10 atoms, 100 k-points, further k-points of its own for the field's response): 13 s on 16 vCPUs (AMD EPYC).", "pydefect, finite-size charge corrections, 11 runs: 2 to 3 s each on 4 vCPUs, summing to 28 s.", "Its runs, timed or not, include those on the perfect crystal, and the semilocal search for the defect's structures."]}}